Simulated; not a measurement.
{"formula": "ScSn", "space_group": "Pnma", "property": "relaxed structure and formation energy", "method": {"name": "r²SCAN", "program": "dft", "known_error": "On alloys and other crystals with few anions or none in our tests, it missed measured formation enthalpies by 0.05 eV per atom and volumes by 1.5% on average. Its competing phases and elements may have used any of our builds. Put on one zero, their energies agreed within 0.13 meV per atom in nine of ten, but about one magnetic run in fifty ended in another state."}, "notes": ["The values with spin–orbit coupling rest on a further run, with no atom moved. All the others leave it out.", "The hull is built from a list of measured and predicted phases of these elements, in the same method. Most of those were relaxed by a learned potential and then loosely by DFT, which in a few left the potential's cell as it was.", "In our tests the cohesive energies of 22 transition metals missed by 0.4 eV per atom on average, and a compound carries its elements' errors in proportion.", "The states at the Fermi level are averaged over about 0.1 eV.", "The formation energy is relative to hcp Sc (ferromagnetic in r²SCAN, unlike the real metal; the moments lower that metal by about 40 meV per Sc atom) and grey Sn.", "r²SCAN puts grey tin, the reference for Sn, about 0.1 eV per atom too far below white tin, the metal (against the real difference in Mehl et al., arXiv:2010.07168). So a metal's formation energy can be about 0.1 eV too high for each Sn atom, as our fit to measured intermetallics also finds, with a wide scatter. That changes its energy above the hull only where elemental Sn is a competing phase."], "values": {"formation_energy_eV_per_atom": -0.629, "energy_above_hull_meV_per_atom": 67, "cohesive_energy_eV_per_atom": 4.27, "band_gap_eV": 0.0, "states_at_fermi_level_per_eV_per_atom": 0.5, "unenhanced_sommerfeld_coefficient_mJ_per_K2_per_mol_of_atoms": 1.18, "density_g_per_cm3": 5.72, "volume_Å3_per_atom": 23.74, "magnetic_order": "none", "formation_energy_with_spin_orbit_eV_per_atom": -0.63, "band_gap_with_spin_orbit_eV": 0.0, "states_at_fermi_level_with_spin_orbit_per_eV_per_atom": 0.5, "dimensions_of_bonding": 3, "is_polar": false, "nearest_neighbours_Å": {"Sc–Sn": 2.91}, "neighbours": {"Sc": "7 Sn at 2.91 to 3.37 Å", "Sn": "7 Sc at 2.91 to 3.37 Å and 2 Sn at 2.93 Å"}, "shortest_distances_of_other_pairs_Å": {"Sc–Sc": 3.71}, "lowest_mixture_of_other_formulas": [{"formula": "Sc6Sn5", "space_group": "Ibam", "share_of_atoms": 0.786, "formation_energy_eV_per_atom": -0.729, "structure_is_from": "the Materials Project"}, {"formula": "ScSn2", "space_group": "I4_1/amd", "share_of_atoms": 0.214, "formation_energy_eV_per_atom": -0.473, "structure_is_from": "the Materials Project"}], "energy_above_that_mixture_meV_per_atom": 46}, "structure": {"cell": {"a": 7.947, "b": 4.115, "c": 5.808}, "sites": [["Sc", "4c", 0.1835, 0.25, 0.1317], ["Sn", "4c", 0.0477, 0.25, 0.6668]], "relaxed_in": "r²SCAN", "before_relaxation": {"source": "a guess, made by putting other elements into a known structure and scaling its cell", "space_group": "Pnma", "cell": {"a": 8.155, "b": 3.883, "c": 5.858}, "sites": [["Sc", "4c", 0.1801, 0.25, 0.1136], ["Sn", "4c", 0.0303, 0.25, 0.6087]]}}, "notes_on_the_results": {"notes": ["DFT reaches this structure both by itself and after a learned potential has taken the relaxation's first steps. No distortion of lower symmetry was looked for, except any that an order of spins or orbitals brings, so the crystal may be unstable against one.", "The crystal lies 67 meV per atom above another structure of this formula, one built by analogy with a form of ScPb, in space group I4_1/amd. That structure has a formation energy of −0.695 eV per atom and 22.7 Å³ per atom, and is listed with 4 atoms in its primitive cell. On its own mesh of k-points, that structure's gap is zero in r²SCAN.", "No lower state came from starting with parallel or opposed spins."]}, "run_times": {"relaxation_and_ground_state": ["The learned potential PET-MAD, first guess at the structure, which DFT may not use (8 atoms): 9 s on 4 vCPUs (AMD EPYC).", "r²SCAN single point, 11 runs (8 atoms): from 8 s (180 k-points, light settings) to 34 s (180 k-points, spin-polarised, light settings) on 4 vCPUs, summing to 3.3 min.", "r²SCAN single point, 2 runs (16 atoms, 90 k-points, spin-polarised, light settings): 9 to 15 s each on 16 vCPUs.", "r²SCAN relaxation (8 atoms, 210 k-points, 6 steps): 12 s on 16 vCPUs (Intel Xeon).", "r²SCAN relaxation (8 atoms, 90 k-points, 7 steps): 9 s on 4 vCPUs (AMD EPYC).", "r²SCAN single point with band energies (8 atoms, 240 k-points, bands at 212 k-points): 11 s on 16 vCPUs (Intel Xeon).", "r²SCAN single point with density of states (8 atoms, 108 k-points, 864-point k-mesh for the density of states): 19 s on 4 vCPUs (Intel Xeon).", "r²SCAN+SOC single point with density of states (8 atoms, 108 k-points, 864-point k-mesh for the density of states): 24 s on 16 vCPUs (Intel Xeon).", "Together these used 35 vCPU-minutes."]}}